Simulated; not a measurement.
{"property": "binding of a point defect to a dislocation", "host": "InP", "host_structure": "zinc-blende", "dislocation": "Lomer edge dislocation", "burgers_vector": "1/2⟨110⟩, 4.18 Å long", "line": "⟨110⟩", "glide_plane": "{001}", "core": "P core", "form": "5/7 ring (rings as seen along the line)", "defect": "N in place of P", "series": ["Substitutes for P, and its vacancy, at the Lomer edge dislocation (P core) in InP, by defect", "N in place of P at the dislocations of InP, by dislocation"], "definition": "The defect's energy in the perfect crystal less that at its best place found at the core, each over the same cell without it, so that a positive value means attraction. The defect is defined by the atoms added and removed, and may take any shape. The main value has the Fermi level at the middle of each method's own gap, and on each side the charge that HSE06 makes stable there, among those found. The cores' own bands keep their filling.", "cell": "A periodic cell of 560 atoms, 16.7 Å long along the line, has two straight dislocations of opposite sign. Each lies 21 Å from the nearest other, and the cell was strained to cancel its mean stress, except along the line. The two cores are chemically unlike, and can carry opposite charges, which shifts each one's electrostatic potential. One dislocation takes the defect.", "method": "Plane-wave PAW DFT in our DFT code, at 0 K, with no vibrations or spin–orbit coupling. Every run has a cutoff of 330 eV (the middle of its fade, and below the program's default for many elements) and Gaussian smearing of 0.01 eV. r²SCAN relaxed the structures, at its own lattice. The values in HSE06 and a dielectric-dependent r²SCAN hybrid (10.3% exact exchange, which is 1/ε∞ in r²SCAN) are single points on those. Each supercell's energy follows our DFT code's search for lower electronic states, magnetic ones included. The reference is a perfect supercell of 576 atoms with the same length along the line. Forces are under 0.02 eV/Å, at the k-point (¼, ¼, ¼). Charged cells have Kumagai and Oba's correction, with r²SCAN's static permittivity (a mean of 12.7), and the two cells are aligned by the potential at the atoms farthest from the cores. A charge counts only where our own test finds its carriers bound to the defect, and not spread through the cell or along a core. A carrier that only a hybrid's own relaxation would trap is missed.", "search": "At the core the learned potential PET-MAD made 55 relaxations, from unlike sites and from random leaps. At each charge of the main search another learned potential relaxed 34 starts. DFT relaxed 16 structures: the lowest of those and some sites picked for their strain or bonding, and at other charges its own lowest and some with a bond opened. The perfect crystal was searched likewise, with 5 in DFT.", "known_errors": "This kind of calculation missed its small check against measurements. In Si, r²SCAN binds neutral O 44% and neutral B 90% more strongly than measured, and neutral Au 53% more weakly, though measurements average over sites. A weaker check of sites, mostly against images of nitride alloys, passed with 9 of 10: in eight cases in GaN, AlN and diamond (four from one experiment) r²SCAN puts the solute on the observed side of the core, as its size alone would, and in GaN it picks the dislocation that gathers more Al, but not the one that gathers more Mg. Binding energies in other hosts, and the charge levels, are unchecked. In 15 repeats, a cell with 1.8 times the atoms changed r²SCAN's binding by 0.025 eV (3%) on average, and by up to 0.08 eV (20%) for a charged dopant in GaAs. In 5, a longer line changed it by 0.016 eV (1%) on average. In 29 random cases, two searches from different seeds, one twice as wide and neither with exchanges of atoms, gave main values within 0.05 eV in 25. For a vacancy and an interstitial in SiC they differed by 0.6 and 0.7 eV (19 and 66%). In 6 cases the energy at some charge differed by over 0.1 eV, so the other charges and the levels are less sure. On 67 bindings in 14 semiconductors, r²SCAN in VASP differed by 0.024 eV (2%) on average, and at most by 0.18 eV (43%), for Cu in InP. That leaves out five in which VASP ended in another spin state, and those in which it gave no value. In 58 tests of r²SCAN, PBEsol and RPBE on small cells, these settings gave forces within 0.5% of those at 600 eV with the default cores.", "doubts": ["Some of these results are doubtful; see the notes after them."], "charge": {"at_the_core": 0, "in_the_perfect_crystal": 0}, "binding_energy_eV": {"r²SCAN": 1.3, "HSE06": 1.37, "dielectric-dependent r²SCAN hybrid": 1.37}, "by_charge": {"+2": {"r²SCAN at the core": "changes the other dislocation's bonds, probably by passing carriers to it", "r²SCAN in the perfect crystal": "leaves holes in a band"}, "0": {"r²SCAN at the core": "4 In at 2.16–2.18 Å, 0.0 μB", "r²SCAN in the perfect crystal": "4 In at 2.25 Å, 0.0 μB", "binding_eV": {"r²SCAN": 1.3, "HSE06": 1.37}}, "−1": {"r²SCAN at the core": "1 P + 3 In at 1.83–2.29 Å, 1.0 μB, but not stable while the clean core is neutral, so the core itself may hold these carriers", "r²SCAN in the perfect crystal": "4 In at 2.24 Å, 0.9 μB, and metastable, as freeing carriers to a band gains 0.40 eV"}, "−2": {"r²SCAN at the core": "1 P + 3 In at 1.82–2.30 Å, 0.0 μB, but not stable while the clean core is neutral, so the core itself may hold these carriers", "r²SCAN in the perfect crystal": "leaves electrons in a band"}}, "charge_levels": {"about": "Transitions between the charges that count, in eV above the perfect crystal's valence edge, so with no shallow, hydrogen-like ones. HSE06 has only the charges that r²SCAN makes stable, or nearly so, in or near its gap, at the core or in the crystal. The core's are given only within the window in which the clean core stays neutral, as judged by the clean array's bands and by opening a bond to trap two carriers.", "r²SCAN": {"crystal's_gap": 1.03, "in_the_perfect_crystal": "none found", "window": [0.37, 0.61], "at_the_core": "none found", "binding_eV_with_the_Fermi_level_at_the_window's_ends": [1.3, 1.3]}, "HSE06": {"crystal's_gap": 1.36, "in_the_perfect_crystal": "none found", "window": [0.44, 0.91], "at_the_core": "none found", "binding_eV_with_the_Fermi_level_at_the_window's_ends": [1.37, 1.37]}}, "by_place": {"about": "r²SCAN's binding at each unlike place that it relaxed, with the charge 0 there and in the perfect crystal. ", "columns": ["x from the core's middle (Å)", "y", "the clean site's volume (% over the crystal's)", "nearest atoms", "binding (eV)"], "rows": [[0.0, 3.3, -10.0, "4 In at 2.16–2.18 Å", 1.3], [3.8, 3.0, -6.5, "4 In at 2.18–2.23 Å", 0.67], [7.8, 2.7, -1.9, "4 In at 2.21–2.28 Å", 0.09], [10.4, -9.3, -0.3, "4 In at 2.23–2.25 Å", 0.05, "between the dislocations"], [1.1, 0.4, -3.0, "1 P + 3 In at 1.80–2.32 Å", -0.13], [2.4, -3.2, 9.9, "4 In at 2.25–2.41 Å", -0.62]]}, "structures_in_r²SCAN": {"about": "Of the main states. Atoms are given in Å from the guest, with z along the line, and at the core y normal to {001}. The crystal's nearest neighbours are 2.56 Å apart. A Löwdin charge depends on its basis, and suits only a comparison of the two places.", "clean_core": {"period_ang": 4.18, "in_8.35_ang_of_line": {"rings_of_3_4_5_or_7_atoms": {"5": 4, "7": 4}, "atoms_without_their_four_usual_neighbours": {"P bonded to 3 In and 1 P": 4}}, "shortest_and_longest_bonds_ang": {"In–P": [2.47, 2.72], "P–P": [2.23, 2.23]}, "least_and_greatest_bond_angle_deg": [92, 129]}, "at_the_core": {"ang_from_the_core's_middle": 3.3, "side": "the extra half-plane's (compressed)", "clean_site's_Voronoi_volume_percent_over_the_crystal's": -10.0, "clean_site's_neighbours": {"In": 4}, "nearest_atoms": "4 In at 2.16–2.18 Å", "ang_off_its_site": 0.11, "host_atoms_that_moved_over_0.3_bonds": 0, "Lowdin_charge_e": -0.84, "moment_added_to_the_cell_muB": 0.0, "atoms": ["N 0.00 0.00 0.00", "In -1.64 -1.41 0.00", "In 1.64 -1.41 0.00", "In 0.00 1.24 -1.79", "In 0.00 1.24 1.79", "P -1.12 -2.91 2.05", "P -1.12 -2.91 -2.05", "P 1.11 -2.91 2.05", "P 1.11 -2.92 -2.05", "P 3.83 -0.25 0.00", "P -3.83 -0.25 0.00", "P -2.03 2.69 -2.03", "P 2.03 2.69 2.03", "P 2.04 2.69 -2.03", "P -2.03 2.69 2.03", "P 0.00 0.14 -4.07", "P 0.00 0.14 4.07"]}, "in_the_perfect_crystal": {"nearest_atoms": "4 In at 2.25 Å", "ang_off_its_site": 0.0, "host_atoms_that_moved_over_0.3_bonds": 0, "Lowdin_charge_e": -0.81, "moment_added_to_the_cell_muB": 0.0, "relaxation_volume_from_the_cell's_pressure_ang3": -25.2, "atoms": ["N 0.00 0.00 0.00", "In 0.00 -2.25 0.00", "In 2.12 0.75 0.00", "In -1.06 0.75 1.84", "In -1.06 0.75 -1.84", "P -1.18 3.33 -2.04", "P -1.18 3.33 2.04", "P 1.18 -3.33 -2.04", "P -3.53 0.00 -2.04", "P -3.53 0.00 2.04", "P 3.53 0.00 -2.04", "P 3.53 0.00 2.04", "P 1.18 -3.33 2.04", "P 2.36 3.33 0.00", "P -2.35 -3.33 0.00", "P 0.00 0.00 4.09", "P 0.00 0.00 -4.09"]}}, "notes_on_the_results": {"doubts": ["So whatever happens over about 5 Å from a core may owe more to the cell than to a lone dislocation."]}, "run_times": ["r²SCAN relaxation of the host alone in the dipole's cell, with a search for lower electronic states, in our DFT code (560 atoms): 52 s on one H200.", "a search of a defect's sites and shapes, with the learned potential PET-MAD, 2 runs (560 to 576 atoms): 177 to 343 s each on 16 vCPUs (AMD EPYC, Intel Xeon).", "r²SCAN relaxation of the defect in the dipole's cell, with a search for lower electronic states, in our DFT code, 16 runs (560 atoms): 48 to 561 s each on one H100.", "relaxations with a learned potential, and not DFT, 8 runs (560 to 576 atoms): 3 to 7 s each on one shared H100.", "HSE06 single point of the defect in the dipole's cell, with a search for lower electronic states, in our DFT code (560 atoms): 124 s on one H100.", "HSE06 single point of the host alone in the dipole's cell, with a search for lower electronic states, in our DFT code (560 atoms): 99 s on one H200.", "r²SCAN relaxation of carriers that the clean core traps, in the dipole's cell, with a search for lower electronic states, in our DFT code, 2 runs (560 atoms): 76 to 107 s each on one H200.", "dielectric-dependent r²SCAN hybrid single point of the defect in the dipole's cell, with a search for lower electronic states, in our DFT code (560 atoms): 150 s on one H100.", "dielectric-dependent r²SCAN hybrid single point of the host alone in the dipole's cell, with a search for lower electronic states, in our DFT code (560 atoms): 132 s on one H200.", "r²SCAN relaxation of the host alone in the perfect supercell, with a search for lower electronic states, in our DFT code (576 atoms): 46 s on one H100.", "r²SCAN relaxation of the defect in the perfect supercell, with a search for lower electronic states, in our DFT code, 5 runs (576 atoms): 49 to 78 s each on one H100.", "HSE06 single point of the defect in the perfect supercell, with a search for lower electronic states, in our DFT code (576 atoms): 132 s on one H100.", "HSE06 single point of the host alone in the perfect supercell, with a search for lower electronic states, in our DFT code (576 atoms): 111 s on one H200.", "dielectric-dependent r²SCAN hybrid single point of the defect in the perfect supercell, with a search for lower electronic states, in our DFT code (576 atoms): 168 s on one H100.", "dielectric-dependent r²SCAN hybrid single point of the host alone in the perfect supercell, with a search for lower electronic states, in our DFT code (576 atoms): 148 s on one H200."]}